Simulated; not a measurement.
{"formula": "V5Ir2Pt4", "space_group": "Pbam", "property": "orbital make-up of the electronic states", "method": {"name": "r²SCAN, with Löwdin's projections of the states", "program": "our DFT code", "known_error": "In our tests on 61 crystals, our DFT code and VASP agreed within 0.05 eV on a centre and 1 point on a share nine times in ten, but another choice of orbitals often changes a share by 10 to 60% of itself, and typically moves a centre by 0.1 eV, or by 0.3 for an early metal's d and 0.7 for a metal's p."}, "notes": ["Our DFT code projects the states on free atoms' orbitals, made orthogonal by Löwdin's method, and our own script averages over energy, so counts and shares are approximate.", "A shell's centre is the mean energy of the middle 80% of its filled states, over all its element's atoms, and its marks are the means around their 10% and 90% points. Its count includes its share of the bonds, so a formally empty shell has one too.", "Energies are from the Fermi level, and states are counted down to −12 eV, or −17 for V 3d. A shell may have gaps between its marks, so its centre is a mean and needn't be a level. Weight in a distant band can pull a mark far out, and the centre too.", "Densities of states are of both spins, and are converged to about 5%, except beside narrow peaks and in dips. Those at the Fermi level are averaged over about 0.1 eV, so beside a steep edge they take in its tail.", "The rest of the states lies in shells that aren't named, such as most elements' outer s, or in no orbital, as between the atoms. Most metals' empty p shells aren't projected on, so their neighbours' counts and shares take in part of that weight.", "These states are calculated without spin–orbit coupling, which would split Ir 5d and Pt 5d.", "The remaining notes are on the crystal's structure and ground state.", "r²SCAN can give a metal moments that are too large, or that the real one lacks, and can choose the wrong order."], "values": {"filled_shells": {"V 3d": {"electrons_per_atom": 3.9, "centre_eV": -2.09, "lower_mark_eV": -5.4, "upper_mark_eV": -0.3}, "Ir 5d": {"electrons_per_atom": 7.9, "centre_eV": -3.69, "lower_mark_eV": -5.9, "upper_mark_eV": -1.5}, "Pt 5d": {"electrons_per_atom": 8.9, "centre_eV": -4.02, "lower_mark_eV": -5.9, "upper_mark_eV": -1.7}}, "states_at_the_fermi_level_per_eV_per_atom": 0.65, "mean_states_per_eV_per_atom_in_ranges_from_the_fermi_level": {"−1.5 to 0 eV": 0.91, "−0.3 to 0 eV": 0.76, "0 to 0.3 eV": 0.56, "0 to 1.5 eV": 0.95}, "shares_at_the_fermi_level_percent": {"V 3d": 67, "Pt 5d": 13, "Ir 5d": 8, "the rest": 12}, "states_at_the_fermi_level_per_eV_per_atom_of_its_element": {"V 3d": 0.96, "Ir 5d": 0.27, "Pt 5d": 0.24}}, "structure": {"cell": {"a": 6.949, "b": 16.595, "c": 2.738}, "sites": [["V", "2a", 0, 0, 0], ["V", "4g", 0.1268, 0.4343, 0], ["V", "4g", 0.2348, 0.2091, 0], ["Ir", "4h", 0.0419, 0.3051, 0.5], ["Pt", "4h", 0.0785, 0.8572, 0.5], ["Pt", "4h", 0.2147, 0.5697, 0.5]], "relaxed_in": "r²SCAN", "starting_structure": "a calculated one from the Alexandria database"}, "ground_state": {"method": "r²SCAN", "program": "our DFT code", "energy_above_hull_meV_per_atom": 54, "magnetic_order": "antiferromagnetic"}, "notes_on_the_results": {"notes": ["Within 1.5 eV of the Fermi level the density of states, per eV and atom and averaged over about 0.1 eV, is highest (1.49) at the upper end of that range. Within 1.5 eV of the Fermi level it is lowest (0.53) at +0.25 eV."]}, "run_times": {"this_property": ["Our DFT code, r²SCAN single point with density of states (44 atoms, 105 k-points, 480-point k-mesh for the density of states, spin-polarised): 13 min on 16 vCPUs (Intel Xeon)."]}}